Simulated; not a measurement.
{"formula": "Rb2BiPuSe4", "space_group": "P2/m", "property": "band gap", "method": {"name": "HSE06, without phonons or spin–orbit coupling", "program": "dft", "known_error": "We have no test on such magnets, and in our tests on four magnetic dioxides of actinides HSE06 missed the measured gap by 0.3 eV on average."}, "notes": ["Whether the gap is direct is judged in the zone of the magnetic cell, which is twice as large as the crystal's primitive cell and folds its bands.", "Spin–orbit coupling, which is left out, may narrow this gap.", "In our tests on 266 insulators with bismuth, it took 0.45 eV off the gap in the median, and up to 1.7.", "HSE06 with spin–orbit coupling isn't set up here for magnets.", "The remaining notes are on the crystal's structure and ground state.", "A partly filled 5f shell has several states in r²SCAN, and a calculation can end in one that is up to 0.1 eV per atom above the lowest, with another gap and another ranking of the magnetic orders.", "r²SCAN puts the filled 5f levels of plutonium too high and the empty ones too low, so the real gap may be much wider than r²SCAN's.", "The ground state's two gaps alone don't show whether spin–orbit coupling has inverted the bands.", "r²SCAN+rVV10 can choose the wrong magnetic order, or give one to a crystal that really has none."], "caution": "The crystal's structure or ground state is in some doubt; see the notes after the results.", "values": {"band_gap_eV": 1.93, "gap_type": "indirect, but nearly direct", "least_direct_gap_eV": 1.96, "band_gap_with_spin_orbit_eV": null}, "structure": {"cell": {"a": 7.458, "b": 4.326, "c": 8.253, "beta": 107.56}, "sites": [["Rb", "1a", 0, 0, 0], ["Rb", "1e", 0.5, 0.5, 0], ["Bi", "1f", 0, 0.5, 0.5], ["Pu", "1g", 0.5, 0, 0.5], ["Se", "2m", 0.2367, 0, 0.7031], ["Se", "2n", 0.269, 0.5, 0.2987]], "relaxed_in": "r²SCAN+rVV10", "starting_structure": "a calculated one from the Alexandria database"}, "ground_state": {"method": "r²SCAN+rVV10", "program": "dft", "energy_above_hull_meV_per_atom": 0, "band_gap_eV": 0.81, "band_gap_with_spin_orbit_eV": 0.46, "magnetic_order": "antiferromagnetic", "kind_of_order_is_decided_in_this_method": false}, "notes_on_the_results": {"notes": ["The remaining notes are on the crystal's structure and ground state.", "The ground state's moments on plutonium are the spins alone, without the orbital moments that spin–orbit coupling brings. The real moments on plutonium, and their order, may be quite different, or they may vanish.", "The magnetic order is undecided, since the lowest states are too close to rank with confidence.", "The gap depends on the order: in r²SCAN+rVV10 and on the same k-points, another state, with a net moment of 5.0 μB per formula unit, has a gap that is 0.07 eV narrower."]}, "run_times": {"this_property": ["HSE06 single point with band energies (16 atoms, 18 k-points, bands at 9 k-points, spin-polarised): 13 min on 16 vCPUs (AMD EPYC).", "HSE06 single point with band energies (16 atoms, 18 k-points, bands at 9 k-points, spin-polarised): 7.2 min on 32 vCPUs (Intel Xeon).", "PBEsol+U single point, 2 runs (16 atoms, 6 k-points, spin-polarised): 17 to 26 s each on 4 vCPUs (Intel Xeon).", "PBEsol+U search for the lowest filling of the orbitals (16 atoms, 6 k-points, spin-polarised, light settings): 87 s on 4 vCPUs (Intel Xeon).", "Together these used 7.6 vCPU-hours."]}}